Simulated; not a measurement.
{"fragment": "CH2", "formula": "CH2", "covered_by": "O*, 9 in the cell, or 7.8 a nm²", "face": "NiSi₂(111)", "about": "Part of a network of reactions for the thermal atomic layer deposition of NiSi2 on itself. The slab was cut from the crystal at rev-vdW-DF2's lattice (a = 5.437 Å), and is 10.9 Å thick, with its lowest 50% of atoms held and Si outermost. In rev-vdW-DF2 it had the lowest surface energy of 18 endings of 9 low-index faces that aren't polar, each in its smallest cell, at chemical potentials midway between those of the film's equilibria with its two neighbouring solids. In rev-vdW-DF2's tests of this slab with Cl, CO and an adatom, a finer k-mesh than the energies' moved an energy of adsorption by up to 0.02 eV (2.5%), a wider cell (where the site was the same) by 0.009 eV (1.1%), and more held layers by 0.01 eV (1.2%), where the percentages are of those energies' mean size.", "method": "Plane-wave PAW DFT in our DFT code. rev-vdW-DF2 made the structures and vibrations, from starts that learned potentials proposed, and r²SCAN+rVV10, optB88-vdW and RPBE are single points on those structures. optB88-vdW is close kin to rev-vdW-DF2, so their agreement shows little. RPBE has no dispersion, so it binds large fragments too weakly, to the slab and to each other. A star marks what is adsorbed. Energies are electronic, with no zero-point energy unless they say so. PET-MAD ran with D3 dispersion. The slab is Ni36Si72, with its lowest 54 atoms held, in a cell of 1.15 nm² by 25 Å, with a dipole correction. Its k-mesh is 2×2 shifted for structures and 3×3 shifted for energies, which are extrapolated from a Gaussian smearing of 0.2 eV. Each energy had a search for lower electronic states. rev-vdW-DF2's also tested for a magnet, and the other methods have spin only where it found one. In a bond or a structure the slab's atoms are marked (s) and the layer's (l), and z is from the slab's highest atom under the layer alone. Atoms count as bonded within 1.22 times the sum of their covalent radii plus 0.1 Å, and hollows of different stacking aren't told apart. Wavenumbers are with the slab held still, so by the reduced mass the stretch of a bond to one of its atoms is too low, by up to about half where that atom is much the lighter. The layer is held still too, so the stretch of a heavy atom's bond to one of its light atoms can be several times too low. The layer's copies are spectators, and whatever the equation names is added to them. Every structure has that same count, which stay whole on the slab but are arranged anew, and its energy is taken against the layer alone, as its own search arranged it, which needn't be the lowest way. What is added can squeeze the spectators into the rest of a small cell, which can cost more than on a wide face at this coverage. Only a metal atom that is added, bare or in a complex, may bond to spectators, and not if one of its ligands is their like. Any other bond to one counts as another species, and so as another step. Whether such a layer would form, or last at a process's temperature, isn't tested here.", "the_layer_alone_in_rev-vdW-DF2": {"copies_by_their_bonds": {"O to 1 Ni and 1 Si": 5, "O to 2 Si": 3, "O to 1 Ni and 2 Si": 1}, "copies_under_a_slab_atom": 1, "it_rebuilds_the_face": "It moves atoms of the slab by up to about 1.8 Å."}, "known_errors": ["Against 9 binding energies of H, O and small molecules on Ru, Rh and Ir, derived from measurements, the mean absolute error was 0.33 eV (29% of the mean size) in rev-vdW-DF2, 0.49 (43%) in r²SCAN+rVV10, 0.33 (29%) in optB88-vdW and 0.29 (25%) in RPBE. In rev-vdW-DF2, all of them were too strong. RPBE's error is mostly that of NH₃ and two alkanes, which it binds too weakly or not at all. In rev-vdW-DF2, 7 differences between them of over 0.2 eV (0.61 on average) were 25% off, and 100% had the right sign. So rev-vdW-DF2 missed our pass mark (0.2 eV and 25%, with differences under 50% off and 85% right in sign). Trends between faces are barely tested. No measured case had a halogen, a precursor or a large ligand, or was on Mo or a compound.", "That check is of clean faces. Among spectators only two values were checked, water's binding among O on Ru and CO's barrier to burning among O on Rh (with 0.44 of a layer, against the measured 0.5), and the mean absolute error was 0.18 eV (20% of the mean size) in rev-vdW-DF2, 0.33 (37%) in r²SCAN+rVV10, 0.18 (21%) in optB88-vdW and 0.27 (30%) in RPBE. These are too few for a pass.", "A lower arrangement may exist. A fragment that is no step's reactant has seldom had such a start.", "Of 161 random states and tops on covered faces, a search twice as long from another seed found one lower by over 0.1 eV for 29 (18%), by 1.12 eV at most, and only a higher one for 25. It found one for 1 of the 2 that had none.", "In 14 random cases with no spin in the narrower cells, VASP's r²SCAN+rVV10 gave the saddles' heights over their two ends within 0.008 eV of this program's on average (1.0% of their mean size), and 0.04 eV at worst."], "search": "The learned potential PET-MAD relaxed 121 starts, and then 64 changes to the lowest. Some were set aside, as one of the slab's atoms left its site (15 starts); it bonded to a spectator (10 starts). Another learned potential relaxed the lowest again. DFT relaxed 3 of the proposed structures.", "reaction": "CH4(g) → CH2* + H2(g)", "its_energy_eV": {"covered": {"r²SCAN+rVV10": 0.83, "optB88-vdW": 0.86, "RPBE": 1.28, "signs": "agree"}, "clean": {"rev-vdW-DF2": 1.07, "r²SCAN+rVV10": 1.13, "optB88-vdW": 1.05, "RPBE": 1.46}}, "rise_from_the_clean_face_eV": {"r²SCAN+rVV10": -0.3, "optB88-vdW": -0.19, "RPBE": -0.17, "signs": "agree"}, "in_rev-vdW-DF2": {"bonded": "C to 1 Ni and 1 Si", "bonded_on_the_clean_face": "C to 1 Ni and 1 Si", "bonds_to_the_slab_Å": {"C1–Si(s)": [1.82], "C1–Ni(s)": [2.13]}, "own_bonds_Å": {"C1–H2": 1.1, "C1–H3": 1.1}, "bader_charge_e": -0.81, "bader_charges_e": {"C1": -0.95, "H2": 0.05, "H3": 0.08}, "work_function_eV": {"the_layer_alone": 5.83, "with_it": 5.67}, "wavenumbers_cm-1": "163 311 631 686 754 851 1337 2984 3066", "to_the_nearest_spectators_Å": ["H3–O(l) 2.63", "H3–O(l) 3.63", "C1–O(l) 4.28"], "structure_Å": "C1 0.00 0.00 0.12; H2 0.62 -0.59 0.81; H3 -0.44 0.89 0.60; Ni(s) 0.97 0.43 -1.72; Si(s) -0.98 -0.82 -1.17; O(l) -1.99 2.87 -0.18; O(l) -4.07 1.07 0.45; O(l) -2.66 -3.14 -1.06"}, "doubts": ["Some of these results are doubtful; see the notes after them."], "notes_on_the_results": {"doubts": ["CH2*, with the layer, moves an atom of the slab by about 1.86 Å, so it doesn't simply lie on the face as that was cut.", "In rev-vdW-DF2 2 of 3 starts of CH2* didn't stay as they were. The lowest of those moved an atom of the surface by 2.4 Å, 0.17 eV above the given state."]}, "run_times": ["a search for a fragment's layers with the learned potential PET-MAD (126 atoms): 10,019 s on 16 vCPUs (AMD EPYC).", "anneals by molecular dynamics, and relaxations with a learned potential, and not DFT (117 atoms): 36 s on one shared H100.", "relaxations with a learned potential, and not DFT, 2 runs (117 to 120 atoms): 1 to 2 s each on one shared H100.", "rev-vdW-DF2 relaxation of a slab in our DFT code, 8 runs (117 to 120 atoms): 93 to 184 s each on 16 vCPUs (AMD EPYC, Intel Xeon).", "rev-vdW-DF2 single point on a slab in our DFT code, with a search for lower electronic states, 6 runs (117 to 120 atoms): 33 to 899 s each on 16 vCPUs (AMD EPYC, Intel Xeon).", "a search for a fragment's poses with the learned potential PET-MAD (111 atoms): 145 s on 16 vCPUs (AMD EPYC).", "a search for a fragment's poses among spectators with the learned potential PET-MAD (120 atoms): 1,023 s on 16 vCPUs (AMD EPYC).", "r²SCAN+rVV10 single point on a slab in our DFT code, with a search for lower electronic states, 3 runs (117 to 120 atoms): 192 to 318 s each on 16 vCPUs (AMD EPYC, Intel Xeon).", "optB88-vdW single point on a slab in our DFT code, with a search for lower electronic states, 3 runs (117 to 120 atoms): 60 to 77 s each on 16 vCPUs (AMD EPYC, Intel Xeon).", "RPBE single point on a slab in our DFT code, with a search for lower electronic states, 3 runs (117 to 120 atoms): 51 to 100 s each on 16 vCPUs (AMD EPYC, Intel Xeon).", "rev-vdW-DF2 force constants of an adsorbate by finite differences in our DFT code (120 atoms): 282 s on 16 vCPUs (AMD EPYC)."]}